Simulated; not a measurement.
{"formula": "K2Al2H2O3", "space_group": "C2/m", "property": "spin–orbit splittings at the band edges", "method": {"name": "r²SCAN with spin–orbit coupling", "program": "dft", "known_error": "In our tests on 11 semiconductors with no atom heavier than tellurium, r²SCAN's split-off energies were typically 5% under the measured ones (in Carrier and Wei, arXiv:cond-mat/0403409), while its gaps are usually too narrow, and its spin splittings have had only one test against measurement (Sakano et al., arXiv:1205.3005)."}, "notes": ["The bands, and so the gap, were made self-consistent with spin–orbit coupling, with no atom moved.", "The crystal has an inversion, which with time reversal keeps every level twofold, so no band's spins are split.", "Coordinates of k are in the reciprocal axes of the conventional cell.", "The remaining notes are on the crystal's structure and ground state.", "The gap in r²SCAN is typically 20 to 30% too narrow, by our tests."], "values": {"r²SCAN_gap_without_the_coupling_eV": 5.43, "r²SCAN_gap_with_the_coupling_eV": 5.43, "valence_top_at": "zone-boundary point k = (1, 0, 0)", "conduction_bottom_at": "zone-boundary point k = (1, 0, −0.5)", "valence_spin_splitting_meV": 0, "valence_spin_splitting_coefficient_α_eV_Å": 0, "conduction_spin_splitting_meV": 0, "conduction_spin_splitting_coefficient_α_eV_Å": 0}, "structure": {"cell": {"a": 11.254, "b": 8.117, "c": 6.041, "beta": 91.21}, "sites": [["K", "4i", 0.1077, 0, 0.755], ["K", "4i", 0.3519, 0, 0.3138], ["Al", "8j", 0.126, 0.2955, 0.1558], ["O", "4e", 0.25, 0.25, 0], ["O", "4g", 0, 0.2429, 0], ["O", "4i", 0.3741, 0, 0.756], ["H", "8j", 0.1295, 0.182, 0.3827]], "relaxed_in": "r²SCAN", "starting_structure": "a guess, made by putting other elements into another crystal's structure, and relaxing or resizing it with learned potentials"}, "ground_state": {"method": "r²SCAN", "program": "dft", "energy_above_hull_meV_per_atom": 0, "magnetic_order": "none"}, "notes_on_the_results": {"notes": ["Without the coupling, neither edge is a threefold level that lies clear of the other bands, so no split-off energy is given."]}, "run_times": {"this_property": ["r²SCAN+SOC single point with band energies (18 atoms, 32 k-points, with a search for the band edges over many further k-points): 19 s on 16 vCPUs (Intel Xeon)."]}}